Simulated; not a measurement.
{"formula": "Y2Si2O7", "space_group": "P2_1/c", "property": "point defect", "of": {"defect": "Cl on O's site", "site": ["O", "4e", 0.2946, 0.5513, 0.135]}, "method": {"name": "HSE06 supercell at one k-point, with the atoms held where r²SCAN left them after a search in PBEsol, and corrected for its size", "program": "VASP 6.6.1, with our DFT code for the band gap and the permittivities, and pydefect 0.10.1 for the correction", "known_error": "Twenty donors' levels were 0.13 eV from measured ones on average, but the eight deeper than 0.1 eV were 0.3 off and the worst 1.2."}, "notes": ["Only the nearest neighbours are listed, so longer bonds may be left out.", "The remaining notes are on the crystal's structure and ground state.", "The gap in r²SCAN is typically 20 to 30% too narrow, by our tests."], "caution": "Some of these results are doubtful; see the notes after them.", "values": {"host_band_gap_eV": 6.73, "stable_charges": [1, -1], "transition_levels": [{"charges": "+1/-1", "above_valence_band_eV": 5.25, "below_conduction_band_eV": 1.47}]}, "structure": {"cell": {"a": 4.701, "b": 10.852, "c": 5.595, "beta": 96.09}, "sites": [["Y", "4e", 0.388, 0.1507, 0.5927], ["Si", "4e", 0.1405, 0.6118, 0.3566], ["O", "2a", 0, 0, 0], ["O", "4e", 0.1178, 0.2019, 0.2512], ["O", "4e", 0.2946, 0.5513, 0.135], ["O", "4e", 0.3771, 0.6823, 0.5399]], "relaxed_in": "r²SCAN", "starting_structure": "a calculated one from the Materials Project"}, "ground_state": {"method": "r²SCAN", "program": "our DFT code", "energy_above_hull_meV_per_atom": 0, "magnetic_order": "none"}, "notes_on_the_results": {"notes": ["Charges from +1 to −1 were calculated, in a supercell of 88 atoms whose images lie 10.4 Å apart. There, at one mean-value k-point, away from Γ, VASP relaxed ten defect structures with PBEsol, and then, with r²SCAN, the best at each charge that the defect held. A relaxation stops, often at its first step in the second functional, once it is predicted to gain under 4 meV more in the first or 8 meV in the second, and that gain is counted. One that runs out of steps may have up to 50 meV left. The size correction (after Kumagai and Oba) uses a static permittivity of 8.5 to 10.3 by axis. Of three sites it is on the one that is lowest at a charge of +1, by 0.80 and 1.09 eV in PBEsol. Its other charges were started only there, and on another site its levels may differ. Of the four sites that O has, only three were calculated.", "VASP then ran HSE06 on three of the defect's structures and on the perfect cell, with the atoms held. Those are the states that were stable in r²SCAN or might become so, and the hybrid hasn't tested any other charge. The valence-band top is the perfect cell's highest level, moved by r²SCAN's step from its k-point to the true top, and the gap of 6.7 eV is HSE06's by our DFT code.", "As the Fermi level rises through the gap, the defect's charge goes from +1 to −1. (+1/−1) lies 5.25 eV above the valence-band top and 1.47 eV below the conduction-band bottom. It takes more than one electron at once (negative U), and there the charge 0 lies 0.60 eV higher.", "Counting from the valence-band top, the study from r²SCAN's energies, in the same gap, has (+1/−1) at 5.20 eV.", "At a charge of +1, it has 3 Y at 2.58 to 2.97 Å, 5 O at 2.82 to 3.07 Å and 1 Si at 2.89 Å, where O had 1 Si at 1.64 Å, 2 Y at 2.25 to 2.33 Å and 4 O at 2.66 to 2.97 Å, and lies 0.5 Å off the site, and one Si atom has moved 1.3 Å away from the defect's site. At a charge of −1, it has 3 Y at 2.60 to 2.80 Å, 8 O at 2.82 to 3.15 Å and 1 Si at 3.15 Å, where O had 1 Si at 1.64 Å, 2 Y at 2.25 to 2.33 Å and 4 O at 2.65 to 2.97 Å (of which 1 Si is now 3.18 Å away), and lies 0.9 Å off the site, and one Si atom has moved 1.1 Å away from the defect's site.", "At a charge of −1 at least one starting structure didn't settle, or rearranged the whole cell, and is left out.", "HSE06 often makes so wide a gap too narrow, by a few tenths of an eV or, in the widest, by over 2 eV, so levels may lie further from one edge or both than is given, and one just inside the true gap may be missed.", "Another form of this crystal is 1 meV per atom lower, so this one may be unstable to a distortion that this supercell can't hold."]}, "run_times": {"this_property": ["Our DFT code, r²SCAN single point (22 atoms, 40 k-points): 12 s on 4 vCPUs (Intel Xeon 6975P-C).", "Our DFT code, HSE06 single point with band energies (22 atoms, 20 k-points, bands at 3 k-points): 71 s on 16 vCPUs (AMD EPYC).", "Our DFT code, r²SCAN single point with band energies (22 atoms, 72 k-points, bands at 4 k-points): 15 s on 4 vCPUs (AMD EPYC).", "Our DFT code, r²SCAN DFPT Γ-point phonons, permittivity and Born charges with their ground state (22 atoms, 40 k-points, further k-points of its own for the field's response): 2.4 min on 4 vCPUs (Intel Xeon 6975P-C).", "pydefect, finite-size charge corrections, 11 runs: 2 to 3 s each on 4 vCPUs, summing to 26 s.", "Its runs, timed or not, include those on the perfect crystal, and the semilocal search for the defect's structures."]}}